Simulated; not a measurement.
{"formula": "Ca2CuSi3", "space_group": "Fmmm", "property": "electric field gradients and quadrupole couplings", "method": {"name": "r²SCAN", "program": "dft", "known_error": "In our tests on 74 crystals, 83 quadrupole couplings of various elements lay typically 10% from the measured ones, and within 25% four times in five, though small ones can be far off."}, "notes": ["The gradients are for atoms at rest. Vzz is the tensor's principal value of largest size. A coupling is the size of eQVzz/h, for the isotope's tabulated quadrupole moment Q (Stone, IAEA, INDC(NDS)-0833, 2021). A site's number counts its element's sites in the structure's order."], "caution": "Some of these results are doubtful; see the notes after them.", "values": {"sites": {"Ca1": {"Vzz_1e21_V_per_m2": 0.29, "asymmetry": 0.56, "isotope": "43Ca", "quadrupole_coupling_size_MHz": 0.291, "highest_NQR_line_MHz": 0.06}, "Ca2": {"Vzz_1e21_V_per_m2": -0.03}, "Cu": {"Vzz_1e21_V_per_m2": 5.32, "asymmetry": 0.02, "Vzz_axis": "along b", "isotope": "63Cu", "quadrupole_coupling_size_MHz": 28.3, "highest_NQR_line_MHz": 14.1}, "Si1": {"Vzz_1e21_V_per_m2": 1.81, "asymmetry": 0.83}, "Si2": {"Vzz_1e21_V_per_m2": -2.07, "asymmetry": 0.43}}}, "structure": {"cell": {"a": 8.027, "b": 8.687, "c": 13.907}, "sites": [["Ca", "8f", 0.25, 0.25, 0.25], ["Ca", "8h", 0, 0.2458, 0], ["Cu", "8i", 0, 0, 0.3332], ["Si", "8i", 0, 0, 0.1683], ["Si", "16n", 0.2461, 0, 0.4159]], "relaxed_in": "r²SCAN", "starting_structure": "a calculated one, made by putting other elements into a structure from the Materials Project or the Crystallography Open Database and relaxing it with the learned potential PET-OMat"}, "ground_state": {"method": "r²SCAN", "program": "dft", "energy_above_hull_meV_per_atom": 0, "magnetic_order": "none"}, "notes_on_the_results": {"notes": ["By Löwdin's projections, Cu's d orbitals hold 9.71 electrons, and dxy + dx²−y² − (dxz + dyz)/2 − dz² is −0.07, with z along the axis of Vzz. These counts move charge from anions to cations, so they compare only between sites with like neighbours, and to about 0.03 electron. A positive imbalance makes Vzz more positive, but uneven p orbitals, which aren't counted, often outweigh it.", "At Ca1, Ca2, Si1 and Si2, a coarser mesh of k-points may change the gradient by up to a quarter, or by 0.04 × 10²¹ V/m² where it is small.", "At Ca2 the asymmetry comes out as 0.34, and 43Ca's coupling and highest NQR line as 0.032 and 0.007 MHz. Only Vzz is given as a value, and it shows only that the gradient is near zero, since in a metal so small a one may be mostly the k-mesh's noise.", "Where the asymmetry is near 1, Vzz's sign and axis say little."]}, "run_times": {"this_property": ["r²SCAN single point with electric field gradients (12 atoms, 864 k-points): 13 s on 16 vCPUs (AMD EPYC).", "r²SCAN single point with electric field gradients (12 atoms, 360 k-points): 26 s on 4 vCPUs (AMD EPYC).", "r²SCAN single point (12 atoms, 360 k-points): 21 s on 4 vCPUs (AMD EPYC).", "Together these used 6.6 vCPU-minutes."]}}